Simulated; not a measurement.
{"formula": "TaMnIrAl", "space_group": "F-43m", "property": "magnetic ground state among collinear orders", "method": {"name": "r²SCAN", "program": "dft", "known_error": "On insulators without a U in our tests, it told rightly whether a magnet has a net moment or is an antiferromagnet in 124 of 135, missed measured ordered moments by 0.4 μB on average, and gave an order to 9 of 22 that really have none. Its competing phases and elements may have used one too. Put on one zero, their energies agreed within 0.13 meV per atom in nine of ten, but about one magnetic run in fifty ended in another state."}, "notes": ["The values leave out spin–orbit coupling.", "In an intermetallic compound, boride, carbide or silicide of a transition metal, the gap in r²SCAN can be too wide as well as too narrow."], "structure": {"cell": {"a": 6.078}, "sites": [["Ta", "4a", 0, 0, 0], ["Mn", "4c", 0.25, 0.25, 0.25], ["Ir", "4d", 0.75, 0.75, 0.75], ["Al", "4b", 0.5, 0.5, 0.5]], "relaxed_in": "r²SCAN", "starting_structure": "a calculated one from the Open Quantum Materials Database"}, "values": {"magnetic_order": "none", "kind_of_order_is_decided_in_this_method": true, "net_moment_μB_per_formula_unit": 0.0}, "ground_state": {"method": "r²SCAN", "program": "dft", "energy_above_hull_meV_per_atom": 0}, "notes_on_the_results": {"notes": ["This is the lowest state found from four collinear starts. With the two compared states relaxed and with the full k-points, the best magnetic state is antiferromagnetic, with moments of up to 3.1 μB, and lies 305 meV per Mn higher."]}}